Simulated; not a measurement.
{"formula": "Pb2EuSbO6", "space_group": "R-3", "property": "magnetic ground state among collinear orders", "method": {"name": "r²SCAN", "program": "dft", "known_error": "On compounds whose moments are Eu's in our tests, it told rightly whether a magnet has a net moment or is an antiferromagnet in 40 of 65, gave a net moment to 25 of the 51 antiferromagnets, and gave moments to all 6 that have no magnetic order. Its competing phases and elements may have used any of our builds. Put on one zero, their energies agreed within 0.13 meV per atom in nine of ten, but about one magnetic run in fifty ended in another state."}, "notes": ["The moments are spins alone, and a site's is that within a sphere whose radius is about 0.4 of its atom's shortest bond.", "The values with spin–orbit coupling rest on a further run, with no atom moved and the spins started along c. All the others leave it out.", "r²SCAN puts Eu's filled 4f levels too high, which narrows the gap of a compound of divalent Eu or closes it, and its volume can be 5% too small. It also binds trivalent Eu too weakly, by about 0.6 eV for each Eu atom beyond its usual error, in our test against measurement.", "Beside the open 4f shell of trivalent Ce, Eu or Yb, the gap in r²SCAN usually opens at the 4f levels, and was 4 to 8 times too narrow in our tests on five oxides."], "caution": "Some of these results are doubtful; see the notes after them.", "structure": {"cell": {"a": 6.057, "c": 13.996}, "sites": [["Pb", "6c", 0, 0, 0.2675], ["Eu", "3a", 0, 0, 0], ["Sb", "3b", 0, 0, 0.5], ["O", "18f", 0.0417, 0.4483, 0.2527]], "relaxed_in": "r²SCAN", "starting_structure": "a calculated one, made by putting other elements into a structure from the Materials Project or the Crystallography Open Database and relaxing it with the learned potential PET-OMat"}, "values": {"magnetic_order": "ferromagnetic", "kind_of_order_is_decided_in_this_method": true, "net_moment_μB_per_formula_unit": 6.0, "magnetisation_T": 0.47, "site_moments_μB": {"Eu": 5.95}, "with_spin_orbit": {"sizes_of_spin_moments_μB": {"Eu": 5.92}, "net_spin_moment_μB_per_formula_unit": 5.98}, "without_it_on_the_same_k_points": {"sizes_of_spin_moments_μB": {"Eu": 5.95}, "net_spin_moment_μB_per_formula_unit": 6.0}, "list_of_orders": [{"order": "parallel spins", "energy_meV_per_magnetic_atom": 0}, {"order": "spins opposed in all of the Eu–Eu pairs at 5.83 Å", "energy_meV_per_magnetic_atom": 1.1}, {"order": "spins opposed in 1/3 of the Eu–Eu pairs at 5.83 Å", "energy_meV_per_magnetic_atom": 1.5}, {"order": "spins opposed in 2/3 of the Eu–Eu pairs at 5.83 Å", "energy_meV_per_magnetic_atom": 1.9}]}, "ground_state": {"method": "r²SCAN", "program": "dft", "energy_above_hull_meV_per_atom": 43}, "notes_on_the_results": {"notes": ["By their coarse meshes of k-points, the list's energies can be several meV off.", "Another structure of this formula, one built by analogy with a form of Pb₂TmSbO₆, in space group C2/c, lies 6 meV per atom below the crystal.", "Its Eu has a moment of about 6 μB, which marks it as trivalent, or nearly so. The real trivalent ion has no moment in its ground state, since its orbital moment, which is left out here, cancels its spin. r²SCAN also puts its one empty majority-spin 4f level at or just above the Fermi level, which closes any real gap or makes it far too narrow.", "This is the lowest state found from four collinear starts. The list's distances and energies, per Eu, are from rougher runs with fewer k-points, on the structure relaxed from parallel spins. With the full k-points, and relaxed only where that promised a gain, the best other state lies 1.1 meV per Eu higher."]}}